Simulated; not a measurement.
{"formula": "C8H10N4NiO6", "space_group": "P2_1/c", "property": "electric field gradients and quadrupole couplings", "method": {"name": "r²SCAN+rVV10", "program": "our DFT code", "known_error": "In our tests on 74 crystals, none a known magnet or with a U, 83 quadrupole couplings lay typically 10% from the measured ones, but small ones can be far off, and in four salts with nearly degenerate d orbitals Fe's Mössbauer splittings were mostly 1.6 to 3 times too large."}, "notes": ["The gradients are for atoms at rest. Vzz is the tensor's principal value of largest size. A coupling is the size of eQVzz/h, for the isotope's tabulated quadrupole moment Q (Stone, IAEA, INDC(NDS)-0833, 2021). A site's number counts its element's sites in the structure's order.", "The gradient at Ni is less sure than the known error says. In our repeats of gradients over 0.3 × 10²¹ V/m² that passed our other checks, our DFT code's and VASP's sizes differed by over a quarter at 17 of 48 sites of Ni and 12 of 44 of Ir, against 4% of all others.", "The gradients are those of the magnetic state, whose order, uneven filling of the orbitals or slight distortion can give a site a gradient or an asymmetry that the structure's symmetry forbids. Where it makes a site's atoms differ, the largest is given. An NQR line leaves out the hyperfine field of that order, which would split it.", "Our tests had no ²H, and no ¹⁴N in a molecule. Where water or a CH₃, NH₃ or NH₄ group turns, a measured coupling is an average, and can be far smaller.", "The remaining notes are on the crystal's structure and ground state.", "Without a U, the gap in r²SCAN+rVV10 of a compound with moments on an open d shell can be several times too narrow.", "r²SCAN+rVV10 can choose the wrong magnetic order, or give one to a crystal that really has none."], "caution": "Some of these results are doubtful; see the notes after them.", "structure": {"cell": {"a": 6.392, "b": 12.253, "c": 6.97, "beta": 97.65}, "sites": [["Ni", "2a", 0, 0, 0], ["C", "4e", 0.0272, 0.2314, 0.982], ["C", "4e", 0.1849, 0.7039, 0.6139], ["C", "4e", 0.3518, 0.7358, 0.2029], ["C", "4e", 0.4346, 0.5898, 0.7096], ["O", "4e", 0.0875, 0.1703, 0.5014], ["O", "4e", 0.1049, 0.5134, 0.2294], ["O", "4e", 0.143, 0.1514, 0.0432], ["N", "4e", 0.2405, 0.5951, 0.6198], ["N", "4e", 0.4935, 0.1908, 0.7384], ["H", "4e", 0.027, 0.5715, 0.1512], ["H", "4e", 0.0799, 0.0545, 0.6565], ["H", "4e", 0.3696, 0.6498, 0.2304], ["H", "4e", 0.3493, 0.2067, 0.6602], ["H", "4e", 0.4695, 0.0178, 0.7637]], "relaxed_in": "r²SCAN+rVV10", "starting_structure": "a measured one from the Crystallography Open Database"}, "values": {"sites": {"Ni": {"Vzz_1e21_V_per_m2": -5.97, "asymmetry": 0.3, "isotope": "61Ni", "quadrupole_coupling_size_MHz": 23.4, "highest_NQR_line_MHz": 11.9}, "C1": {"Vzz_1e21_V_per_m2": 3.5, "asymmetry": 0.28}, "C2": {"Vzz_1e21_V_per_m2": -1.36, "asymmetry": 0.57}, "C3": {"Vzz_1e21_V_per_m2": -2.48, "asymmetry": 0.04}, "C4": {"Vzz_1e21_V_per_m2": -2.13, "asymmetry": 0.07}, "O1": {"Vzz_1e21_V_per_m2": -11.6, "asymmetry": 0.85, "isotope": "17O", "quadrupole_coupling_size_MHz": 7.18, "highest_NQR_line_MHz": 1.95}, "O2": {"Vzz_1e21_V_per_m2": -12.3, "asymmetry": 0.83, "isotope": "17O", "quadrupole_coupling_size_MHz": 7.64, "highest_NQR_line_MHz": 2.08}, "O3": {"Vzz_1e21_V_per_m2": -10.5, "asymmetry": 0.84, "isotope": "17O", "quadrupole_coupling_size_MHz": 6.52, "highest_NQR_line_MHz": 1.77}, "N1": {"Vzz_1e21_V_per_m2": -5.57, "asymmetry": 0.29, "Vzz_axis": "at 51° to its shortest bond (to C)", "isotope": "14N", "quadrupole_coupling_size_MHz": 2.75, "highest_NQR_line_MHz": 2.26}, "N2": {"Vzz_1e21_V_per_m2": -3.39, "asymmetry": 0.74, "Vzz_axis": "at 90° to the line to its nearest atom, an H", "isotope": "14N", "quadrupole_coupling_size_MHz": 1.67, "highest_NQR_line_MHz": 1.57}, "H1": {"Vzz_1e21_V_per_m2": 3.03, "asymmetry": 0.15, "isotope": "2H", "quadrupole_coupling_size_MHz": 0.209, "highest_NQR_line_MHz": 0.165}, "H2": {"Vzz_1e21_V_per_m2": 3.58, "asymmetry": 0.12, "isotope": "2H", "quadrupole_coupling_size_MHz": 0.247, "highest_NQR_line_MHz": 0.193}, "H3": {"Vzz_1e21_V_per_m2": 2.99, "asymmetry": 0.07, "isotope": "2H", "quadrupole_coupling_size_MHz": 0.207, "highest_NQR_line_MHz": 0.159}, "H4": {"Vzz_1e21_V_per_m2": 2.97, "asymmetry": 0.11, "isotope": "2H", "quadrupole_coupling_size_MHz": 0.205, "highest_NQR_line_MHz": 0.16}, "H5": {"Vzz_1e21_V_per_m2": 2.92, "asymmetry": 0.09, "isotope": "2H", "quadrupole_coupling_size_MHz": 0.202, "highest_NQR_line_MHz": 0.156}}}, "ground_state": {"method": "r²SCAN+rVV10", "program": "our DFT code", "energy_above_hull_meV_per_atom": 123, "magnetic_order": "antiferromagnetic", "kind_of_order_is_decided_in_this_method": false}, "notes_on_the_results": {"notes": ["By Löwdin's projections, N1's p orbital along the axis of Vzz holds 1.53 electrons, and the two across it 1.22 each on average; N2's p orbital along the axis of Vzz holds 1.46 electrons, and the two across it 1.25 each on average. These counts move charge from anions to cations, so they compare only between sites with like neighbours, and to about 0.03 electron. In our tests such counts followed large changes of a gradient, but not always those of about 10%.", "Where the asymmetry is near 1, Vzz's sign and axis say little.", "The remaining notes are on the crystal's structure and ground state.", "Its volume ends 6% smaller than in the measured structure from which it began. The calculation leaves out thermal and zero-point expansion.", "The magnetic order is undecided, since the lowest states are too close to rank with confidence.", "The gap depends on the order: in r²SCAN+rVV10 and on the same k-points, another state, with a net moment of 2.0 μB per formula unit, has a gap that is 0.10 eV narrower."]}, "run_times": {"this_property": ["Our DFT code, r²SCAN+rVV10 single point with electric field gradients (58 atoms, 72 k-points, spin-polarised): 78 s on 16 vCPUs (Intel Xeon).", "Our DFT code, r²SCAN+rVV10 single point (58 atoms, 72 k-points, spin-polarised): 1.8 min on 16 vCPUs (Intel Xeon).", "Together these used 50 vCPU-minutes."]}}